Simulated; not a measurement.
{"subject": "A step of wet etching: the Si–Si bond of SiH₂(SiH₃)–SiH₃, attacked in water by water, helped by HF, with 3 further water molecules", "context": "The cluster is a free molecule that stands for one site of silicon, with no lattice to hold it. The etchant is met in dilute HF. Clusters and etchants are crossed systematically, so this needn't be a workable etch, and one step's rate isn't a film's etch rate.", "cluster_smiles": "[SiH3][SiH2:1][SiH3:2]", "etchant_smiles": "[OH2:3].F", "numbered_atoms": "1 is the centre, 2 leaves it, and 3 or an atom like it attacks. Protons on N, O, S and halogens are free to move, so the names are of the starting forms.", "total_charge": 0, "method": {"search": "A learned potential (OrbMol-v2), with a correction for the solvent that we fitted to DFT, searched at random for the complexes, intermediates and saddles, with protons passing directly or by way of the other molecules. It kept only paths on which the named etchant breaks the named bond, though a water may bind the centre too, and which leave the cluster's other bonds whole. So an attack by another of the molecules, on another bond or on a capping group may be faster. Most of that search ran on a quicker network that we taught to copy the potential, which then refined the lowest. All structures are closed shells, so no path by way of radicals, or of the solid's own electrons and holes, was searched.", "structures_and_vibrations": "B3LYP-D4 in PySCF, in a C-PCM continuum of water with SMD's radii (but at least 2 Å for metals), then converged the lowest candidates, followed each saddle downhill to both its ends by relaxations in short steps, and gave the vibrations, by differences of its forces. Its basis is def2-SVP on H to F, and def2-TZVP on heavier atoms without the main groups' f functions, with diffuse functions on N, chalcogens and halogens. Every structure, vibration and energy here is from DFT or beyond. ", "energies": "Final energies are single points by PySCF, in the def2-TZVPD basis with density fitting, in SMD's continuum of water at 25 °C, with SMD18's radii for Br and I and at least 2 Å for each metal. Elements past Kr have def2's scalar-relativistic core potentials, and there is no other relativity, no spin–orbit coupling and no counterpoise correction. The second continuum is C-PCM, with 1.2 times the van der Waals radii (1.32 Å for H, and at least 2.4 Å for metals) and no surface tensions. The values in a vacuum are on the same structures. There most ions with two or more negative charges don't bind their last electrons, which only the basis holds in. CCSD(T) is a composite estimate of its basis limit in a vacuum, with ωB97M-V's solvation energy added: Hartree–Fock in quadruple zeta, MP2's correlation extrapolated from triple and quadruple zeta (both by PySCF), and Psi4's DLPNO-CCSD(T) less its local MP2 in triple zeta, with its normal cut-offs, but for a tight one on pairs and looser ones on triples. The bases are jun-cc-pV(n+d)Z for H, B to F and Al to Cl, cc-pwCVnZ for the d block, and aug-cc-pwCVnZ less its highest diffuse shell for the heavier p block, with core potentials from Cu on. The d block's outer cores and the heavier p block's d shells are correlated, and other cores are frozen. On 14 small reactions of ours, the local approximation was 0.014 eV (0.6% of their mean size) from canonical CCSD(T) on average, and at most 0.04 eV (3%), and bound every complex a little too weakly.", "charges_and_bond_orders": "Charges, Wiberg's bond orders (both in intrinsic atomic orbitals) and frontier levels are ωB97M-V's in SMD. Atoms are numbered by their lines in that point's own structure, and angles are in degrees.", "free_energies": "A free energy adds to each method's energy the zero-point and thermal terms of a rigid rotor and harmonic oscillator, with Grimme's free-rotor entropy for soft modes, at 1 mol/L. Each state is the lowest arrangement that was found for it, with no symmetry number or entropy of conformers, so values are for one bond. Changes of conformer and of hydrogen bonds, the moves of protons away from an intermediate's centre or within the reactants' and products' complexes, and a metal's uptake of water are all taken to be fast.", "barriers_and_rates": "The barrier is the largest rise in free energy along the path, from the separate reactants, their complex, or any intermediate that is reached before that rise's top. B3LYP-D4, with estimated thermal terms, judges which minima off the path are so reached. But where such a minimum seemed deep enough to raise the barrier, and its way in lay within about 30 kJ/mol of that top, ωB97M-V at 25 °C settles it for all methods. Every method's barrier is along the path that is lowest by ωB97M-V, which needn't be its own lowest. Rates are Eyring's, with no tunnelling or recrossing. The continuum is that of pure water at 25 °C at every temperature, which is a rough stand-in for a hot or concentrated bath, and its own entropy is counted in the energy. Bringing molecules together costs a gas's entropy here, so a barrier from the separate reactants probably grows too fast with temperature, by roughly 15 kJ/mol in 100 K, and these rates give no reliable activation energy."}, "known_errors": "These calculations missed their check against measurements, in every method. On 31 measured rates of molecules in water, ωB97M-V's barriers are 13 kJ/mol (17%) off on average, which is over a hundredfold in rate. It orders 49 of 53 clearly different pairs of molecules' rates rightly, but its differences are about as far off as the measured ones are large. Against 19 etch rates of Si, Ge and their compounds, each taken as one site's barrier, it's 27 kJ/mol (30%) off, and orders only 16 of 21 clear pairs rightly, so it doesn't predict selectivities. Its 22 activation energies are 30 kJ/mol (51%) too low on average. No molecule tested an oxidation, fluoride's attack on Si, or any bond of Si or Ge but Si–O, and nothing tested HfO₂, ZrO₂, a low-k film or any III–V compound but AlN. For Si–Si and Si–H bonds, ωB97M-V's barriers are 4 kJ/mol (5%) off on average against five etch rates of silicon, in baths with no oxidant. Water's own path also runs in such a bath, so a barrier above water's doesn't mean that this etchant slows the step. In our own tests, three new searches in place of the one, with an earlier and less thorough way of following them up, moved 102 barriers by 4 kJ/mol (6%) on average, 13 of them by over 10, and by at most 26. Converging and vibrating the structures again in a triple-zeta basis on every atom moved 21 smaller cases' barriers by 1.2 kJ/mol (1.4%) on average, and by at most 4. The forces leave out the grid's response. Adding it, on a finer grid, moved 34 structures' free energies by 0.3 kJ/mol on average (0.4% of a typical barrier), and by at most 3.", "separate_reactants": {"about": "The zero of every level is the cluster alone at 1 mol/L, and the etchant together with its waters at 1 mol/L, each in the continuum.", "cluster": {"centre": "Si2", "centre's_charge": 0.2, "centre's_neighbours": [{"atoms": "Si2–Si3", "group": "SiH₃, which leaves", "length_ang": 2.348, "bond_order": 1.01, "charge": 0.4}, {"atoms": "Si2–Si1", "group": "SiH₃", "length_ang": 2.347, "bond_order": 1.01, "charge": 0.4, "angle_from_the_leaving_atom": 111}, {"atoms": "Si2–H7", "group": "H", "length_ang": 1.489, "bond_order": 0.96, "charge": -0.11, "angle_from_the_leaving_atom": 110}, {"atoms": "Si2–H8", "group": "H", "length_ang": 1.489, "bond_order": 0.96, "charge": -0.11, "angle_from_the_leaving_atom": 110}], "highest_filled_eV": -9.796, "lowest_empty_eV": 1.121}, "etchant_with_its_waters": {"molecules": "HF + 4 H₂O", "highest_filled_eV": -11.544, "imaginary_modes_counted_as_real_per_cm": ["13i"]}}, "mechanism": "direct: no adduct of the new group was found to lie on the path", "lowest_path_found": [{"point": "the reactants' complex", "molecules": "Si₃H₈ + HF + 4 H₂O", "free_energy_at_25_C_kJ_per_mol": {"ωB97M-V": 29.8, "PBE0-D3(BJ)": 29.9, "r²SCAN-D4": 29.5, "LC-ωPBE-D3(BJ)": 29.1, "CCSD(T)": 32.8, "ωB97M-V in C-PCM": 35.6}, "energy_without_thermal_terms_by_ωB97M-V_kJ_per_mol": -20.8, "centre": "Si2", "centre's_charge": 0.19, "centre's_neighbours": [{"atoms": "Si2–Si3", "group": "SiH₃, which leaves", "length_ang": 2.347, "bond_order": 1.01, "charge": 0.4}, {"atoms": "Si2–Si1", "group": "SiH₃", "length_ang": 2.347, "bond_order": 1.01, "charge": 0.4, "angle_from_the_leaving_atom": 110}, {"atoms": "Si2–H12", "group": "H", "length_ang": 1.49, "bond_order": 0.96, "charge": -0.11, "angle_from_the_leaving_atom": 109}, {"atoms": "Si2–H13", "group": "H", "length_ang": 1.484, "bond_order": 0.96, "charge": -0.11, "angle_from_the_leaving_atom": 111}]}, {"point": "saddle 1", "what": "Between the two ends of its descents, Si2–O6 forms, Si2–Si3 breaks, H17 moves from O4 to O7, H18 moves from F5 to O4, H20 moves from O6 to F5 and H22 moves from O7 to Si3.", "unstable_mode_per_cm": "388i", "that_mode_mostly_changes": ["Si3–H22", "O7–H22"], "free_energy_at_25_C_kJ_per_mol": {"ωB97M-V": 139.7, "PBE0-D3(BJ)": 142.7, "r²SCAN-D4": 137.7, "LC-ωPBE-D3(BJ)": 150.5, "CCSD(T)": 155.4, "ωB97M-V in C-PCM": 147.2}, "energy_without_thermal_terms_by_ωB97M-V_kJ_per_mol": 96.2, "centre": "Si2", "centre's_charge": 0.78, "centre's_neighbours": [{"atoms": "Si2–Si3", "group": "SiH₃, which leaves", "length_ang": 3.305, "bond_order": 0.13, "charge": -0.11}, {"atoms": "Si2–Si1", "group": "SiH₃", "length_ang": 2.353, "bond_order": 0.97, "charge": 0.34, "angle_from_the_leaving_atom": 80}, {"atoms": "Si2–O6", "group": "OH", "length_ang": 1.72, "bond_order": 0.64, "charge": -0.83, "hydrogen_bonds_accepted": 1, "angle_from_the_leaving_atom": 173}, {"atoms": "Si2–H12", "group": "H", "length_ang": 1.473, "bond_order": 0.93, "charge": -0.15, "angle_from_the_leaving_atom": 78}, {"atoms": "Si2–H13", "group": "H", "length_ang": 1.482, "bond_order": 0.92, "charge": -0.14, "angle_from_the_leaving_atom": 69}], "other_changing_bonds": [{"atoms": "Si3–H22", "length_ang": 2.027, "bond_order": 0.35}, {"atoms": "F5–H20", "length_ang": 0.997, "bond_order": 0.58}, {"atoms": "O6–H20", "length_ang": 1.463, "bond_order": 0.22}, {"atoms": "O7–H22", "length_ang": 1.117, "bond_order": 0.53}]}, {"point": "the products' complex", "molecules": "Si₂H₆O + SiH₄ + HF + 3 H₂O", "free_energy_at_25_C_kJ_per_mol": {"ωB97M-V": -37.6, "PBE0-D3(BJ)": -18.3, "r²SCAN-D4": -29.8, "LC-ωPBE-D3(BJ)": -26.9, "CCSD(T)": -29.6, "ωB97M-V in C-PCM": -36.6}, "energy_without_thermal_terms_by_ωB97M-V_kJ_per_mol": -80.8, "centre": "Si2", "centre's_charge": 0.86, "centre's_neighbours": [{"atoms": "Si2–Si3", "group": "SiH₄, which leaves", "length_ang": 4.156, "bond_order": 0, "charge": 0.57}, {"atoms": "Si2–Si1", "group": "SiH₃", "length_ang": 2.355, "bond_order": 0.97, "charge": 0.34}, {"atoms": "Si2–O4", "group": "OH", "length_ang": 1.66, "bond_order": 0.75, "charge": -0.89, "hydrogen_bonds_accepted": 1}, {"atoms": "Si2–H12", "group": "H", "length_ang": 1.49, "bond_order": 0.9, "charge": -0.17}, {"atoms": "Si2–H13", "group": "H", "length_ang": 1.484, "bond_order": 0.93, "charge": -0.16}]}], "barrier": {"at_25_C_kJ_per_mol": {"ωB97M-V": 139.7, "PBE0-D3(BJ)": 142.7, "r²SCAN-D4": 137.7, "LC-ωPBE-D3(BJ)": 150.5, "CCSD(T)": 155.4, "ωB97M-V in C-PCM": 147.2}, "range_over_the_methods_kJ_per_mol": 17.7, "that_range_as_percent_of_ωB97M-V's_barrier": 13, "by_ωB97M-V_it_runs": "from the separate reactants to saddle 1", "its_parts_by_ωB97M-V_kJ_per_mol": {"energy_in_a_vacuum": 136.8, "the_continuum": -40.5, "zero_point_energy": -5.3, "thermal_enthalpy": 1.6, "minus_T_times_entropy": 47.2}, "the_same_rise_by_the_structures'_B3LYP-D4_kJ_per_mol": 155.9}, "rates": [{"celsius": 25, "barrier_by_ωB97M-V_kJ_per_mol": 139.7, "log10_of_the_rate_per_second_with_1_mol_per_L_of_etchant": {"ωB97M-V": -11.7, "PBE0-D3(BJ)": -12.2, "r²SCAN-D4": -11.3, "LC-ωPBE-D3(BJ)": -13.6, "CCSD(T)": -14.4, "ωB97M-V in C-PCM": -13.0}, "log10_of_the_dilute_rate_constant_from_the_separate_reactants_by_ωB97M-V_L_per_mol_s": -11.7}, {"celsius": 80, "barrier_by_ωB97M-V_kJ_per_mol": 149.0, "log10_of_the_rate_per_second_with_1_mol_per_L_of_etchant": {"ωB97M-V": -9.2, "PBE0-D3(BJ)": -9.6, "r²SCAN-D4": -8.9, "LC-ωPBE-D3(BJ)": -10.8, "CCSD(T)": -11.5, "ωB97M-V in C-PCM": -10.3}}], "net_reaction": {"about": "That bond's reaction with the neutral reagent, between separate molecules in the continuum with no explicit water, each at 1 mol/L but for water, which is pure. Against eight measured equilibria, ωB97M-V's net reactions are 28 kJ/mol (109%) too favourable for the four in which HF replaces a borate's OH, and 6 (47%) off on average for the rest.", "smiles": "O + [SiH3][SiH2][SiH3] >> O[SiH2][SiH3] + [SiH4]", "free_energy_at_25_C_kJ_per_mol": {"ωB97M-V": -72.9, "PBE0-D3(BJ)": -51.1, "r²SCAN-D4": -63.9, "LC-ωPBE-D3(BJ)": -58.8, "CCSD(T)": -66.5, "ωB97M-V in C-PCM": -77.0}, "energy_without_thermal_terms_by_ωB97M-V_kJ_per_mol": -57.0}, "other_saddles_or_held_points": {"about": "These are the structures' own B3LYP-D4 energies, with no thermal terms, above the reactants' complex. None is on the paths above.", "list": [{"between": ["the reactants' complex", "an adduct"], "is_a_saddle": true, "energy_kJ_per_mol": 109.3, "changing_bonds_ang": ["Si–O 2.03", "F–H 1.19", "O–H 1.17"]}, {"between": ["the products' complex", "an intermediate with the bond broken and a new group on the centre"], "is_a_saddle": true, "energy_kJ_per_mol": 112.5, "changing_bonds_ang": ["Si–H 2.02", "O–H 1.10", "O–H 1.30", "F–H 1.07"]}]}, "starts_in_the_search": 8568, "series": ["Si–SiH₃, with H or SiH₃ on the centre, in which what changes is the number of SiH₃ groups on the centre", "Si(SiH₃)–SiH₃, with H or OH on the centre, in which what changes is the number of OH groups on the centre", "Si(SiH₃)–SiH₃, with H or F on the centre, in which what changes is the number of F groups on the centre", "MH₂ with two M′H₃ groups, one of which leaves, in which what changes is the elements M and M′", "SiH₂(SiH₃)–SiH₃ with each etchant"], "structures_ang": {"the separate cluster": ["Si 0.111 -1.782 0.814", "Si -0.860 0.305 0.353", "Si 0.521 1.559 -1.073", "H 0.327 -2.533 -0.451", "H 1.427 -1.596 1.481", "H -0.759 -2.597 1.703", "H -2.189 0.105 -0.289", "H -1.071 1.049 1.626", "H -0.070 2.893 -1.359", "H 0.709 0.839 -2.360", "H 1.854 1.757 -0.445"], "the reactants' complex": ["Si -0.377 1.261 -2.787", "Si -1.578 0.523 -0.910", "Si -1.734 2.248 0.675", "O 1.982 -1.363 -1.292", "F 0.571 -3.336 -0.004", "O 0.452 -0.094 2.543", "O -0.514 -2.489 1.965", "O 2.059 0.699 0.506", "H 0.960 1.764 -2.378", "H -1.112 2.374 -3.445", "H -0.191 0.171 -3.781", "H -2.951 0.128 -1.332", "H -0.920 -0.669 -0.318", "H -2.541 3.362 0.109", "H -2.391 1.785 1.926", "H -0.387 2.776 1.010", "H 2.864 -1.723 -1.468", "H 2.038 -0.016 -0.180", "H 1.492 -2.093 -0.857", "H 1.042 0.222 1.808", "H 1.014 -0.114 3.332", "H -1.463 -2.371 1.803", "H -0.158 -1.576 2.190", "H 0.093 -2.966 0.834", "H 1.750 1.498 0.053"], "saddle 1": ["Si -0.250 -1.449 -1.307", "Si 1.758 -0.361 -0.740", "Si -0.040 2.212 -1.776", "O -0.096 -0.771 2.451", "F 2.381 -2.129 2.152", "O 2.855 -1.565 -0.189", "O -0.791 1.400 1.136", "O -3.383 1.193 0.913", "H -0.587 -1.225 -2.736", "H -1.395 -1.027 -0.466", "H -0.063 -2.916 -1.114", "H 1.742 0.497 0.458", "H 2.401 0.312 -1.893", "H 1.112 3.183 -1.913", "H -1.212 3.150 -1.980", "H -0.001 1.541 -3.127", "H -0.449 0.560 1.583", "H 0.771 -1.220 2.398", "H -3.850 1.199 1.764", "H 2.631 -1.961 1.202", "H 3.052 -2.324 -0.762", "H -0.419 1.513 0.089", "H -1.800 1.312 1.074", "H -3.616 0.342 0.507", "H -0.749 -1.467 2.276"], "the products' complex": ["Si -1.907 -2.958 -0.488", "Si 0.389 -2.512 -0.218", "Si -1.550 0.670 1.622", "O 0.734 -0.892 -0.317", "F 0.707 3.079 -1.711", "O 2.452 0.626 1.118", "O -0.326 0.610 -2.223", "O 1.940 3.112 0.348", "H -2.443 -2.214 -1.659", "H -2.100 -4.414 -0.729", "H -2.693 -2.574 0.713", "H 1.148 -3.272 -1.252", "H 0.866 -2.953 1.116", "H -2.150 0.291 0.321", "H -0.490 1.684 1.411", "H -2.609 1.249 2.488", "H 1.226 3.092 -0.816", "H -0.985 -0.527 2.286", "H -1.286 0.654 -2.085", "H 3.351 0.354 0.879", "H 1.852 0.031 0.601", "H -0.003 1.524 -2.062", "H 0.328 -0.339 -1.047", "H 2.142 2.175 0.650", "H 1.404 3.507 1.054"]}, "run_times": ["search by a learned potential (OrbMol-v2) plus a model of solvation (25 atoms): 527 s on 32 vCPUs (AMD EPYC).", "convergence of saddles, with the descents to their ends, by B3LYP-D4 in C-PCM water, in PySCF, 14 runs (25 atoms): 89 to 1,561 s each on 8 vCPUs (AMD EPYC, Intel Xeon).", "relaxation of the lowest candidates by B3LYP-D4 in C-PCM water, in PySCF, 2 runs (25 atoms): 260 to 312 s each on 8 vCPUs (AMD EPYC, Intel Xeon).", "vibrations by B3LYP-D4 in C-PCM water, in PySCF, 3 runs (25 atoms): 510 to 589 s each on 16 vCPUs (AMD EPYC, Intel Xeon).", "def2-TZVPD single points in PySCF, in four functionals in SMD water, and in ωB97M-V also in C-PCM and a vacuum, 10 runs (3 to 25 atoms): 18 to 740 s each on 4 vCPUs (AMD EPYC, Intel Xeon).", "search by a learned potential (OrbMol-v2) plus a model of solvation, 2 runs (11 to 14 atoms): 46 to 386 s each on 16 vCPUs (AMD EPYC).", "relaxation of the lowest candidates by B3LYP-D4 in C-PCM water, in PySCF, 5 runs (3 to 14 atoms): 15 to 144 s each on 4 vCPUs (AMD EPYC).", "vibrations by B3LYP-D4 in C-PCM water, in PySCF, 5 runs (3 to 14 atoms): 7 to 233 s each on 4 vCPUs (AMD EPYC).", "search by a learned potential (OrbMol-v2) plus a model of solvation, 3 runs (3 to 9 atoms): 10 to 26 s each on 4 vCPUs (AMD EPYC)."]}